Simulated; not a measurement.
{"title": "On ZnF₂(110) with one added ZnF₂ unit, SiHCl(CH₃)₂ hands one Cl to one Zn atom, and leaves with one of the surface's halogen atoms", "sort": "barrier of a ligand exchange", "process": "A model of a step in thermal atomic layer etching. Materials and reagents are varied systematically, so this pair needn't be a known or workable etch.", "equation": "F* + SiHCl(CH₃)₂ → Cl* + SiHF(CH₃)₂", "notation": "A star marks what is bound to the surface. Each gas is the one written molecule, though some would condense or form dimers, as those of Al and Ga do strongly.", "surface": "ZnF₂(110) with one added ZnF₂ unit. The reacting atom is the added Zn. It starts with 5 F as neighbours, of which no F is terminal. Only paths that hand the ligand to that atom were searched.", "series": [{"series": "On fluorides and fluorinated surfaces, SiHCl(CH₃)₂ hands one Cl to a metal atom, and leaves with one of the surface's halogen atoms", "what_changes": "the surface", "here": "ZnF₂(110) with one added ZnF₂ unit"}, {"series": "On surfaces of ZnF₂, SiHCl(CH₃)₂ hands one Cl to a metal atom, and leaves with one of the surface's halogen atoms", "what_changes": "the face or the site", "here": "ZnF₂(110) with one added ZnF₂ unit"}, {"series": "On ZnF₂(110) with one added ZnF₂ unit, a reagent hands one Cl to one Zn atom, and leaves with one of the surface's halogen atoms", "what_changes": "the reagent", "here": "SiHCl(CH₃)₂"}, {"series": "On ZnF₂(110) with one added ZnF₂ unit, a compound of Si hands one Cl to one Zn atom, and leaves with one of the surface's halogen atoms", "what_changes": "the ligands that stay", "here": "SiHCl(CH₃)₂"}], "method": {"slab": "The slab was cut from the crystal, at r²SCAN+rVV10's lattice, as a stoichiometric and nonpolar one whose ending the learned potential PET-MAD chose. Both its sides were relaxed in r²SCAN+rVV10 before its lowest atoms were held. One formula unit was then put on top, in the lowest place that the potential found, as a model of a rough surface. For this record DFT relaxed all but the 40 held atoms of the slab's 147 (Zn₄₉F₉₈), in a periodic cell of 13.24 by 14.13 Å at 62° (1.65 nm²) that is 27.5 Å high.", "dft": "Plane-wave PAW DFT, with a cutoff of 570 eV (around which the plane waves fade out), the Γ point alone, Gaussian smearing of 0.02 eV and a dipole correction. Each gas is one molecule in a box, at the same cutoff. Structures were converged on r²SCAN+rVV10's own forces, to 0.03 eV/Å unless a doubt says otherwise, by our optimiser, in which a learned potential only chooses the next point. Each energy is then a single point with a search for lower electronic states, magnetic ones included. The values in HSE06-D3(BJ), rev-vdW-DF2, RPBE and ωB97M-V are such single points on r²SCAN+rVV10's structures, and not those methods' own minima or saddles. RPBE has no dispersion term, so can put a state that dispersion binds, as it does a large adsorbed molecule, far too high.", "search": "Paths were searched with the potential PET-MAD (PET-MAD-S 1.6, learned from r²SCAN without spin), with D3(BJ) added. From 16 choices of reacting atoms it relaxed 243 poses with the bonds half made, tried to climb from 44 of them to saddles, and drove the bonds from 20 other starts, and found 28 paths, repeats included. The choices were of these sorts: Si goes to a bridging F of the same Zn atom; Si goes to a bridging F that isn't bonded to that Zn atom. 6 of the lowest paths were then tried in the DFT run that gave the path that was first chosen. Each saddle has a negative curvature in DFT, and was followed down on both sides. A lower path, or another reaction altogether, may exist. Any barrier between the gas and the path's start wasn't searched for in DFT. Where a path's products lie above its saddle, it was ranked mostly by their energy in the potential. The potential also searched for deeper bound states, from about 30 starts in which the ligand had already passed.", "zero_point_terms": "They are harmonic, from the vibrations of 16 atoms at and around the reacting bonds, with all the others held. None is given for a value whose free molecule isn't wholly among those atoms.", "warnings": "The optimiser's points go through the program's interface for dynamics, which can warn of a trajectory's energy whenever the search jumps to an unrelated structure. A real change of electronic state at a given structure shows against its single point, and is then listed as a doubt."}, "known_errors": ["This sort missed our check against the temperatures at which chlorosilanes begin to exchange Cl for F on fluoride powders, which tests only an order. Over 14 cases, the path's highest point over the free reagent in r²SCAN+rVV10 put 16 of 22 like pairs (73%) in the measured order, where the mark was 75% and chance gives 50%. No other reagent or sort of surface was tested. Si(CH₃)₄, which doesn't react, lay above SiCl₄ on 5 of the 5 fluorides that have both values, where the mark was 5 of 6. No single step's measured barrier was found.", "A search with twice the effort and another seed led DFT to a highest saddle or a product over 0.1 eV lower in 8 of 28 repeated cases (by up to 1.19 eV), and to another sort of outcome in 3. On bare oxides alone, it found a lower one in 4 of 7. A finer k-mesh changed 14 cases' energies by 0.003 eV on average (0.4% of their mean size), and by at most 0.01.", "Molecules and crystals passed our check of the changes between like cases, against measured or tabulated enthalpies, which include the vibrations that these energies lack. r²SCAN+rVV10's mean errors, with their shares of the enthalpies' mean size, were 0.17 eV (5%) for 19 sublimations of halides, 0.10 eV (9%) for 13 gaseous dimers and adducts, 0.31 eV (33%) for 9 gas reactions that each exchange two to four F for Cl (half of it from InF₃ alone) and 0.33 eV (35%) for 4 reactions that form gaseous acetylacetonates. In the first two groups its values mostly lie above the enthalpies. On r²SCAN+rVV10's structures the four shares were 4, 8, 50 and 52% in HSE06-D3(BJ); 11, 10, 39 and 46% in rev-vdW-DF2; 43, 42, 41 and 53% in RPBE; 4, 5, 35 and 24% in ωB97M-V.", "Energies are electronic ones, extrapolated to no smearing, with no zero-point, thermal or entropy terms and no spin–orbit coupling. They hold for this slab and coverage, and the slab's size wasn't varied for this case."], "doubts": ["Some of these results are doubtful; see the notes after them."], "reacting_bonds": {"site_and_mechanism": "Si goes to a bridging F of the same Zn atom", "bonds_to_form": ["Cl150–Zn145", "Si148–F146"], "bonds_to_break": ["Si148–Cl150"], "bonds_free_to_break_or_stay": ["F146–Zn43", "F146–Zn145"]}, "outcome": "One saddle was found on the path. This path's largest rise is from the path's end to the products apart. Off this path, a larger rise is the leaving molecule's desorption (with any later settling of the surface), after the exchange, from the most strongly bound state that a separate search found. ", "values": [{"quantity": "barrier", "definition": "The energy of the saddle less that of the path's start.", "eV": {"r²SCAN+rVV10": 0.32, "HSE06-D3(BJ)": 0.35, "rev-vdW-DF2": 0.38, "RPBE": 0.78, "ωB97M-V": 0.32}, "agreement": "The slab's 4 methods with dispersion span 0.06 eV, or 19% of r²SCAN+rVV10's value.", "zero_point_term_to_add_eV": {"r²SCAN+rVV10": -0.01}}, {"quantity": "saddle's energy from the gas", "definition": "The energy of the saddle less that of the reactants apart. It's negative where the saddle lies below the gas's level.", "eV": {"r²SCAN+rVV10": -0.76, "HSE06-D3(BJ)": -0.71, "rev-vdW-DF2": -0.6, "RPBE": 0.34, "ωB97M-V": -0.71}, "agreement": "The slab's 4 methods with dispersion agree on the sign, and span 0.16 eV, or 21% of r²SCAN+rVV10's value. RPBE, without dispersion, has the opposite sign to r²SCAN+rVV10."}, {"quantity": "reverse barrier", "definition": "The energy of the saddle less that of the path's end.", "eV": {"r²SCAN+rVV10": 0.8, "HSE06-D3(BJ)": 0.91, "rev-vdW-DF2": 0.87, "RPBE": 1.11, "ωB97M-V": 0.89}, "agreement": "The slab's 4 methods with dispersion span 0.11 eV, or 14% of r²SCAN+rVV10's value.", "zero_point_term_to_add_eV": {"r²SCAN+rVV10": -0.01}}, {"quantity": "largest rise", "definition": "Each method's own largest rise from one state to a later one, between the reactants and the products, among the path's states that it calculated. In r²SCAN+rVV10 it's from the path's end to the products apart.", "eV": {"r²SCAN+rVV10": 1.2, "HSE06-D3(BJ)": 1.06, "rev-vdW-DF2": 0.89, "RPBE": 0.78, "ωB97M-V": 1.14}, "agreement": "The slab's 4 methods with dispersion span 0.31 eV, or 26% of r²SCAN+rVV10's value."}, {"quantity": "adsorption energy", "definition": "The energy of the path's start less that of the reactants apart. It's negative where the gas binds, before it reacts. Only places near the reacting sites were searched.", "eV": {"r²SCAN+rVV10": -1.08, "HSE06-D3(BJ)": -1.06, "rev-vdW-DF2": -0.98, "RPBE": -0.45, "ωB97M-V": -1.03}, "agreement": "The slab's 4 methods with dispersion agree on the sign, and span 0.10 eV, or 9% of r²SCAN+rVV10's value. RPBE, without dispersion, has the same sign as r²SCAN+rVV10."}, {"quantity": "reaction energy", "definition": "The energy of the products apart less that of the reactants apart. It's negative where the step releases energy. The surface after was relaxed from this path's end, and may not be in its lowest form.", "eV": {"r²SCAN+rVV10": -0.36, "HSE06-D3(BJ)": -0.55, "rev-vdW-DF2": -0.58, "RPBE": -0.92, "ωB97M-V": -0.46}, "agreement": "The slab's 4 methods with dispersion agree on the sign, and span 0.22 eV, or 61% of r²SCAN+rVV10's value. RPBE, without dispersion, has the same sign as r²SCAN+rVV10."}, {"quantity": "reaction energy before anything leaves", "definition": "The energy of the path's end less that of the reactants apart.", "eV": {"r²SCAN+rVV10": -1.57, "HSE06-D3(BJ)": -1.61, "rev-vdW-DF2": -1.47, "RPBE": -0.77, "ωB97M-V": -1.59}, "agreement": "The slab's 4 methods with dispersion agree on the sign, and span 0.14 eV, or 9% of r²SCAN+rVV10's value. RPBE, without dispersion, has the same sign as r²SCAN+rVV10."}, {"quantity": "desorption energy of what leaves", "definition": "The energy of the products apart less that of the path's end. It includes the surface's relaxation afterwards, and no barrier to it was searched for.", "eV": {"r²SCAN+rVV10": 1.2, "HSE06-D3(BJ)": 1.06, "rev-vdW-DF2": 0.89, "RPBE": -0.15, "ωB97M-V": 1.14}, "agreement": "The slab's 4 methods with dispersion agree on the sign, and span 0.31 eV, or 26% of r²SCAN+rVV10's value. RPBE, without dispersion, has the opposite sign to r²SCAN+rVV10."}, {"quantity": "reaction energy once the surface has settled", "definition": "The same equation's energy, with the surface after in the lowest form that a separate search found for the ligand on that atom. It was relaxed by DFT, at a cutoff of 570 eV throughout, and no path to it was calculated. This record's doubts don't cover that form. r²SCAN+rVV10 chose that product, and in RPBE the path's own is lower.", "eV": {"r²SCAN+rVV10": -0.8, "rev-vdW-DF2": -0.79, "RPBE": -0.66, "HSE06-D3(BJ)": -0.83, "ωB97M-V": -0.8}, "agreement": "The slab's 4 methods with dispersion agree on the sign, and span 0.04 eV, or 5% of r²SCAN+rVV10's value. RPBE, without dispersion, has the same sign as r²SCAN+rVV10."}, {"quantity": "energy of the deepest bound state that a separate search found", "definition": "From the reactants apart. The potential proposed it, and DFT relaxed it. The way into it wasn't calculated. In it the exchange is done, and the molecule that is to leave is still adsorbed. It has the bonds Zn42–H149 1.88, Zn43–F146 2.18, Zn145–Cl150 2.11, F146–Si148 1.65, Si148–H149 1.52, Si148–C151 1.83 and Si148–C155 1.83 Å.", "eV": {"r²SCAN+rVV10": -1.71, "HSE06-D3(BJ)": -1.74, "rev-vdW-DF2": -1.63, "RPBE": -0.98, "ωB97M-V": -1.69}, "agreement": "The slab's 4 methods with dispersion agree on the sign, and span 0.11 eV, or 6% of r²SCAN+rVV10's value. RPBE, without dispersion, has the same sign as r²SCAN+rVV10."}, {"quantity": "rise from that state", "definition": "The energy of the leaving gas and the surface after the step, less that state's. It is the leaving molecule's desorption (with any later settling of the surface), after the exchange, from the most strongly bound state that a separate search found. It matters only if the molecule reaches that state. The other values count from the path's own states.", "eV": {"r²SCAN+rVV10": 1.35, "HSE06-D3(BJ)": 1.19, "rev-vdW-DF2": 1.05, "RPBE": 0.06, "ωB97M-V": 1.23}, "agreement": "The slab's 4 methods with dispersion span 0.30 eV, or 22% of r²SCAN+rVV10's value."}], "rate_constants": {"about": "log₁₀ of rates in s⁻¹ over one saddle at one site, by harmonic transition-state theory. Each takes its method's energies, and r²SCAN+rVV10's quantum vibrations of the atoms that the zero-point terms cover, with those under 50 cm⁻¹ raised to that. The spread is that of the methods with dispersion. It isn't the whole error, since tunnelling, other paths, anharmonic motion and the other atoms' entropy are left out. None is given where a barrier is too low for the theory, or from a molecule that the method binds by under 3kT. They haven't been checked against measurements, and aren't rates of growth or etching.", "tables": [{"of": "From the path's start over the saddle. The molecule can desorb instead, so this doesn't rank gases by how readily they react. The products lie above this saddle, so the whole step can be far slower.", "rates": [{"celsius": 150, "log10_per_second": {"r²SCAN+rVV10": 8.7, "HSE06-D3(BJ)": 8.4, "rev-vdW-DF2": 8.1, "RPBE": 3.3, "ωB97M-V": 8.7}, "spread_in_decades": 0.6}, {"celsius": 250, "log10_per_second": {"r²SCAN+rVV10": 9.5, "HSE06-D3(BJ)": 9.2, "rev-vdW-DF2": 8.9, "RPBE": 5.1, "ωB97M-V": 9.5}, "spread_in_decades": 0.6}, {"celsius": 350, "log10_per_second": {"r²SCAN+rVV10": 10.0, "HSE06-D3(BJ)": 9.7, "rev-vdW-DF2": 9.5, "RPBE": 6.3, "ωB97M-V": 10.0}, "spread_in_decades": 0.5}]}, {"of": "Backwards from the path's end over the saddle. The molecule can desorb instead, so this doesn't rank gases by how readily they react.", "rates": [{"celsius": 150, "log10_per_second": {"r²SCAN+rVV10": 2.1, "HSE06-D3(BJ)": 0.9, "rev-vdW-DF2": 1.4, "RPBE": null, "ωB97M-V": 1.2}, "spread_in_decades": 1.2}, {"celsius": 250, "log10_per_second": {"r²SCAN+rVV10": 3.9, "HSE06-D3(BJ)": 2.9, "rev-vdW-DF2": 3.3, "RPBE": null, "ωB97M-V": 3.2}, "spread_in_decades": 1.0}, {"celsius": 350, "log10_per_second": {"r²SCAN+rVV10": 5.2, "HSE06-D3(BJ)": 4.3, "rev-vdW-DF2": 4.6, "RPBE": null, "ωB97M-V": 4.5}, "spread_in_decades": 0.9}]}]}, "states": {"about": "All of these are r²SCAN+rVV10's, unless a key names another method. An atom's number is its place in the cell, and a bonded neighbour is any atom within about 1.3 times the sum of the covalent radii, which at a saddle can be a mere contact. Energies count from the surface before the step, with any arriving gas far away. An imaginary wavenumber is from DFT's curvature along a direction that the optimiser's model gave, so its size is a lower limit. Stiff vibrations are the harmonic ones above 1300 cm⁻¹, of the atoms around the reacting bonds alone. A slab's gap and edges are those of the whole thin slab at its k-points, surface states and underside included, so they aren't the material's own. Where a molecule has no bound empty level, its LUMO is a state of its box. The dipole is the whole cell's, and is positive where its positive end is on top.", "in_order": [{"state": "the surface before the step", "is": "a minimum", "lengths_Å": {"F146–Zn43": 1.94, "F146–Zn145": 1.9}, "bonded_neighbours_Å": {"Zn43": "F146 1.94, F123 2.00, F120 2.01, F87 2.03, F97 2.08, F100 2.18", "Zn145": "F146 1.90, F147 1.90, F131 2.05, F130 2.05, F100 2.15", "F146": "Zn145 1.90, Zn43 1.94"}, "bader_charges_e": {"Zn43": 1.52, "Zn145": 1.5, "F146": -0.74}, "gap_eV": {"r²SCAN+rVV10": 3.8, "HSE06-D3(BJ)": 5.57}, "band_edges_from_the_vacuum_eV": {"r²SCAN+rVV10": {"highest_filled": -8.19, "lowest_empty": -4.39}, "HSE06-D3(BJ)": {"highest_filled": -9.48, "lowest_empty": -3.91}}, "dipole_e_Å": 0.12}, {"state": "the arriving gas", "is": "a molecule of SiC₂H₇Cl", "lengths_Å": {"Si148–Cl150": 2.07}, "stiff_vibrations_per_cm": [2217], "bonded_neighbours_Å": {"Si148": "H149 1.48, C151 1.86, C155 1.86, Cl150 2.07", "Cl150": "Si148 2.07"}, "bader_charges_e": {"Si148": 2.92, "Cl150": -0.8}, "homo_lumo_gap_eV": {"r²SCAN+rVV10": 7.35, "HSE06-D3(BJ)": 7.63}}, {"state": "the path's start", "is": "a minimum", "energy_eV": -1.08, "lengths_Å": {"Cl150–Zn145": 2.34, "Si148–F146": 3.24, "Si148–Cl150": 2.16, "F146–Zn43": 1.93, "F146–Zn145": 1.95}, "stiff_vibrations_per_cm": [2232], "bonded_neighbours_Å": {"Zn43": "F146 1.93, F123 2.01, F87 2.02, F120 2.03, F97 2.09, F100 2.13", "Zn145": "F147 1.92, F146 1.95, F131 2.09, F130 2.13, F100 2.32, Cl150 2.34", "F146": "Zn43 1.93, Zn145 1.95", "Si148": "H149 1.48, C151 1.84, C155 1.84, Cl150 2.16", "Cl150": "Si148 2.16, Zn145 2.34"}, "bader_charges_e": {"Zn43": 1.53, "Zn145": 1.45, "F146": -0.76, "Si148": 2.89, "Cl150": -0.71, "sum over the atoms from the gas": 0.14}, "gap_eV": {"r²SCAN+rVV10": 3.82, "HSE06-D3(BJ)": 5.5}, "dipole_e_Å": 0.7}, {"state": "the saddle", "is": "a saddle", "energy_eV": -0.76, "lengths_Å": {"Cl150–Zn145": 2.22, "Si148–F146": 1.94, "Si148–Cl150": 2.41, "F146–Zn43": 2.03, "F146–Zn145": 2.18}, "angles_deg": {"Si148–Cl150–Zn145": 95, "F146–Zn145–Cl150": 77, "Cl150–Si148–F146": 77, "Zn43–F146–Si148": 146, "Zn145–F146–Si148": 111}, "imaginary_wavenumber_per_cm": 127, "stiff_vibrations_per_cm": [2149], "bonded_neighbours_Å": {"Zn43": "F123 1.99, F120 2.01, F87 2.01, F146 2.03, F97 2.05, F100 2.06", "Zn145": "F147 1.91, F131 2.05, F130 2.14, F146 2.18, Cl150 2.22", "F146": "Si148 1.94, Zn43 2.03, Zn145 2.18", "Si148": "H149 1.49, C155 1.85, C151 1.89, F146 1.94, Cl150 2.41", "Cl150": "Zn145 2.22, Si148 2.41"}, "bader_charges_e": {"Zn43": 1.53, "Zn145": 1.43, "F146": -0.84, "Si148": 2.92, "Cl150": -0.64}, "gap_eV": {"r²SCAN+rVV10": 3.14, "HSE06-D3(BJ)": 4.19}, "dipole_e_Å": 0.17}, {"state": "the path's end", "is": "a minimum", "energy_eV": -1.57, "lengths_Å": {"Cl150–Zn145": 2.11, "Si148–F146": 1.67, "Si148–Cl150": 4.03, "F146–Zn43": 2.14, "F146–Zn145": 2.78}, "stiff_vibrations_per_cm": [2286], "bonded_neighbours_Å": {"Zn43": "F123 1.98, F87 2.00, F100 2.01, F120 2.02, F97 2.03, F146 2.14", "Zn145": "F147 1.90, F131 2.02, F130 2.21, Cl150 2.11", "F146": "Si148 1.67, Zn43 2.14", "Si148": "H149 1.47, F146 1.67, C155 1.83, C151 1.86", "Cl150": "Zn145 2.11"}, "bader_charges_e": {"Zn43": 1.54, "Zn145": 1.35, "F146": -0.87, "Si148": 3.0, "Cl150": -0.61}, "gap_eV": {"r²SCAN+rVV10": 2.91, "HSE06-D3(BJ)": 4.03}, "dipole_e_Å": 0.05, "other_bonds_since_the_reactants": "F100–Zn145 parted"}, {"state": "the surface after the step", "is": "a minimum", "lengths_Å": {"Cl150–Zn145": 2.09}, "bonded_neighbours_Å": {"Zn43": "F123 1.95, F87 1.96, F97 1.99, F100 2.00, F120 2.01", "Zn145": "F147 1.90, F131 2.01, F130 2.23, Cl150 2.09", "Cl150": "Zn145 2.09"}, "bader_charges_e": {"Zn43": 1.52, "Zn145": 1.33, "Cl150": -0.59}, "gap_eV": {"r²SCAN+rVV10": 2.73, "HSE06-D3(BJ)": 3.87}, "band_edges_from_the_vacuum_eV": {"r²SCAN+rVV10": {"highest_filled": -7.77, "lowest_empty": -5.04}, "HSE06-D3(BJ)": {"highest_filled": -8.45, "lowest_empty": -4.58}}, "dipole_e_Å": -0.46, "other_bonds_since_the_reactants": "F100–Zn145 parted"}, {"state": "the leaving gas", "is": "a molecule of SiC₂H₇F", "lengths_Å": {"Si148–F146": 1.61}, "stiff_vibrations_per_cm": [2209], "bonded_neighbours_Å": {"F146": "Si148 1.61", "Si148": "H149 1.49, F146 1.61, C151 1.85, C155 1.85"}, "bader_charges_e": {"F146": -0.88, "Si148": 3.03}, "homo_lumo_gap_eV": {"r²SCAN+rVV10": 7.65, "HSE06-D3(BJ)": 7.99}}]}, "structures": {"about": "Positions in Å of the reacting groups and the atoms that hold them, with the vacuum along +z. The minima and saddles are r²SCAN+rVV10's. The slab is periodic in its plane, so two bonded atoms may be printed a cell apart.", "the path's start": "Zn43 9.94 6.22 13.92; F87 9.86 6.20 11.90; F97 11.26 4.60 13.77; F100 11.33 7.81 13.64; F120 8.74 4.59 14.05; F123 8.71 7.81 13.85; F130 13.11 6.42 15.09; F131 13.13 9.17 15.11; Zn145 11.74 7.82 15.93; F146 10.42 6.40 15.78; F147 10.43 9.23 15.80; Si148 11.33 5.87 18.85; H149 11.86 5.79 20.23; Cl150 12.43 7.59 18.15; C151 11.83 4.43 17.82; H152 12.91 4.27 17.82; H153 11.36 3.53 18.21; H154 11.51 4.57 16.79; C155 9.54 6.33 18.81; H156 8.95 5.48 19.18; H157 9.34 7.19 19.45; H158 9.22 6.55 17.80", "the saddle": "Zn43 9.96 6.22 13.87; F87 9.86 6.23 11.87; F97 11.26 4.65 13.72; F100 11.32 7.76 13.70; F120 8.71 4.65 13.89; F123 8.72 7.78 13.90; F130 13.10 6.42 15.06; F131 13.13 9.17 15.12; Zn145 11.84 7.86 16.02; F146 10.38 6.24 15.86; F147 10.43 9.13 15.81; Si148 10.15 5.32 17.55; H149 10.64 4.81 18.86; Cl150 11.94 6.87 18.00; C151 10.14 3.71 16.56; H152 11.10 3.58 16.05; H153 10.00 2.87 17.23; H154 9.27 3.75 15.89; C155 8.54 6.18 17.84; H156 8.01 5.69 18.66; H157 8.71 7.22 18.12; H158 7.91 6.16 16.95", "the path's end": "Zn43 10.00 6.25 13.85; F87 9.82 6.21 11.85; F97 11.25 4.66 13.77; F100 11.30 7.75 13.54; F120 8.74 4.67 13.98; F123 8.74 7.77 13.96; F130 13.01 6.47 15.11; F131 13.20 9.25 15.08; Zn145 12.17 8.09 16.36; F146 10.27 6.10 15.97; F147 10.56 8.94 15.80; Si148 9.92 5.07 17.23; H149 11.04 5.26 18.16; Cl150 12.81 7.65 18.32; C151 9.94 3.36 16.52; H152 10.87 3.20 15.95; H153 9.97 2.61 17.32; H154 9.02 3.16 15.95; C155 8.28 5.60 17.88; H156 7.99 4.98 18.73; H157 8.33 6.64 18.22; H158 7.51 5.53 17.11", "the deeper bound state": "Zn42 9.97 3.12 13.87; Zn43 10.00 6.25 13.81; F87 9.80 6.22 11.83; F97 11.27 4.68 13.69; F100 11.31 7.75 13.51; F120 8.72 4.70 13.92; F123 8.74 7.77 13.96; F130 13.00 6.46 15.11; F131 13.20 9.24 15.09; Zn145 12.19 8.04 16.36; F146 10.28 5.85 15.93; F147 10.56 8.84 15.79; Si148 10.04 4.47 16.80; H149 10.03 3.38 15.73; Cl150 12.81 7.57 18.32; C151 8.38 4.60 17.56; H152 8.40 5.31 18.38; H153 7.64 4.93 16.83; H154 8.05 3.63 17.95; C155 11.49 4.18 17.87; H156 11.61 4.99 18.59; H157 11.36 3.24 18.42; H158 12.40 4.10 17.27"}, "notes_on_the_results": {"doubts": ["This path leaves the surface 0.44 eV above its lowest form, so its reaction energy, and any rise to its products, overstate what the exchange has to cost."]}, "run_times": ["search for a molecule's low forms with the learned potential OrbMol-v2, 2 runs (11 atoms): 16 s each on 8 vCPUs (AMD EPYC).", "search for the step's paths with the learned potential PET-MAD and D3(BJ) (158 atoms): 5,139 s on 16 vCPUs (Intel Xeon).", "r²SCAN+rVV10 relaxation, with the learned potential PET-MAD choosing the steps, 17 runs (147 to 158 atoms): 62 to 161 s each on 16 vCPUs (AMD EPYC, AMD EPYC 9755, Intel Xeon).", "r²SCAN+rVV10 single point, with a search for lower electronic states, 23 runs (147 to 158 atoms): 62 to 480 s each on 16 vCPUs (AMD EPYC, AMD EPYC 9755, Intel Xeon, Intel Xeon 6975P-C, Intel Xeon Platinum 8488C).", "r²SCAN+rVV10 relaxation of a molecule in the DFT code, with the learned potential PET-MAD choosing the steps, 3 runs (11 atoms): 22 to 26 s each on 8 vCPUs (AMD EPYC).", "r²SCAN+rVV10 single point of a molecule in the DFT code, with a search for lower electronic states, 5 runs (11 atoms): 29 to 50 s each on 8 vCPUs (AMD EPYC, AMD EPYC 9755).", "r²SCAN+rVV10 search for saddles and their ends in the DFT code, with the learned potential PET-MAD choosing the steps, 2 runs (158 atoms): 978 to 2,292 s each on 16 vCPUs (AMD EPYC 9755, Intel Xeon).", "rev-vdW-DF2 single point of a molecule in the DFT code, with a search for lower electronic states, 4 runs (11 atoms): 20 to 28 s each on 8 vCPUs (AMD EPYC, AMD EPYC 9755).", "RPBE single point of a molecule in the DFT code, with a search for lower electronic states, 4 runs (11 atoms): 11 to 15 s each on 8 vCPUs (AMD EPYC).", "HSE06-D3(BJ) single point of a molecule in the DFT code, with a search for lower electronic states, 4 runs (11 atoms): 26 to 35 s each on 8 vCPUs (AMD EPYC, AMD EPYC 9755).", "ωB97M-V single point of a molecule in the DFT code, with a search for lower electronic states, 2 runs (11 atoms): 90 to 98 s each on 8 vCPUs (AMD EPYC, AMD EPYC 9755).", "rev-vdW-DF2 single point, with a search for lower electronic states, 4 runs (147 to 158 atoms): 76 to 188 s each on 16 vCPUs (AMD EPYC, Intel Xeon).", "RPBE single point, with a search for lower electronic states, 4 runs (147 to 158 atoms): 43 to 112 s each on 16 vCPUs (AMD EPYC, Intel Xeon).", "HSE06-D3(BJ) single point, with a search for lower electronic states, 2 runs (147 to 158 atoms): 21 to 22 s each on one H100.", "ωB97M-V single point, with a search for lower electronic states, 2 runs (147 to 158 atoms): 42 to 51 s each on one H100.", "rev-vdW-DF2 single points on 4 structures in the DFT code, with a search for lower electronic states, 2 runs (158 atoms): 603 to 633 s each on 16 vCPUs (AMD EPYC 9755, Intel Xeon 6975P-C).", "RPBE single points on 4 structures in the DFT code, with a search for lower electronic states, 2 runs (158 atoms): 363 to 500 s each on 16 vCPUs (AMD EPYC 9755).", "HSE06-D3(BJ) single points on 4 structures in the DFT code, with a search for lower electronic states, 2 runs (158 atoms): 70 to 86 s each on one H100.", "ωB97M-V single points on 4 structures in the DFT code, with a search for lower electronic states, 2 runs (158 atoms): 176 to 189 s each on one H100.", "r²SCAN+rVV10 force constants by finite differences in the DFT code, 10 runs (147 to 158 atoms): 1,147 to 3,238 s each on 16 vCPUs (AMD EPYC, AMD EPYC 9755, Intel Xeon, Intel Xeon 6975P-C).", "r²SCAN+rVV10 force constants by finite differences in the DFT code, 2 runs (11 atoms): 172 to 177 s each on 8 vCPUs (AMD EPYC, AMD EPYC 9755).", "search for bound states with the learned potential PET-MAD and D3(BJ), 2 runs (158 atoms): 249 to 380 s each on 16 vCPUs (AMD EPYC).", "HSE06-D3(BJ) single point, with a search for lower electronic states, 2 runs (147 atoms): 349 to 381 s each on 16 vCPUs (AMD EPYC, Intel Xeon).", "ωB97M-V single point, with a search for lower electronic states, 2 runs (147 atoms): 1,938 to 2,046 s each on 16 vCPUs (AMD EPYC, Intel Xeon).", "search for low forms with the learned potential PET-MAD and D3(BJ) (147 atoms): 1,484 s on 16 vCPUs (AMD EPYC).", "r²SCAN+rVV10 relaxation of a molecule in the DFT code, with the learned potential OrbMol-v2 choosing the steps, 2 runs (11 atoms): 19 to 21 s each on 16 vCPUs (AMD EPYC).", "a run of the DFT code that needed more memory, 2 runs (11 atoms): 24 to 42 s each on 8 vCPUs (AMD EPYC).", "ωB97M-V single point of a molecule in the DFT code, with a search for lower electronic states (11 atoms): 19 s on one H100.", "ωB97M-V single point of a molecule in the DFT code, with a search for lower electronic states (11 atoms): 17 s on one H200."]}